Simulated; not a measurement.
{"formula": "SiP2O7", "space_group": "Pa-3", "property": "relaxed structure and ground state", "method": {"name": "HSEsol", "program": "dft", "in_general": "The crystal is relaxed with density functional theory in a plane-wave PAW code, using HSEsol, a hybrid of PBEsol with a quarter of exact exchange at short range, with spin. DFT starts from a learned potential's guess (PET-MAD or PET-OMat) where that lies near the starting structure, and from the starting structure too where the guess goes far. A few collinear magnetic orders are tried wherever a moment survives, and the relaxation keeps the starting symmetry unless such an order lowers it. All this is at 0 K, for perfectly ordered crystals, without zero-point energy, spin–orbit coupling, a Hubbard U or long-range dispersion forces. Here r²SCAN relaxes each crystal first and searches its magnetic orders. HSEsol then relaxes it again on a coarser k-mesh, and its energy is corrected to the usual mesh by the change that r²SCAN shows between the two. In HSE06, where we tested it, that leaves an error of about 2 meV per atom in an insulator, and up to 20 in a metal. Where both functionals give a crystal no moments and a gap of over 0.15 eV, and r²SCAN shows that the coarser mesh displaces its structure, that is corrected in the same way.", "caveats": ["HSEsol keeps HSE06's screening length, which HSE06's authors chose partly by its agreement with 13 solids' measured band gaps, and this crystal may have been among them.", "This is the small average cell, with straight P–O–P links. The real cubic crystal has a cell 27 times as large, in which most are bent."]}, "values": {"volume_Å3_per_atom": 11.13, "density_g_per_cm3": 3.01, "formation_energy_eV_per_atom": -2.5, "band_gap_eV": 8.07, "least_direct_gap_eV": 8.07, "magnetic_order": "none"}, "structure": {"cell": {"a": 7.636}, "sites": [["Si", "4a", 0, 0, 0], ["P", "8c", 0.3811, 0.3811, 0.3811], ["O", "4b", 0.5, 0.5, 0.5], ["O", "24d", 0.0609, 0.6952, 0.3996]], "relaxed_in": "HSEsol", "starting_structure": "a calculated one from the Materials Project", "before_relaxation": {"space_group": "Pa-3", "cell": {"a": 7.734}, "sites": [["Si", "4a", 0, 0, 0], ["P", "8c", 0.381, 0.381, 0.381], ["O", "4b", 0.5, 0.5, 0.5], ["O", "24d", 0.0609, 0.6952, 0.3988]]}}, "notes_on_the_results": {"notes": ["Relaxed SiP₂O₇: space group Pa-3, 40 atoms in the primitive cell, 11.13 Å³ per atom, 3.01 g/cm³", "Neighbours: Si has 6 O at 1.74 Å [SiO₆ octahedron]. P has 4 O (3 at 1.49 and 1 at 1.57 Å). O1 has 2 P at 1.57 Å (180° apart). O2 has 1 P at 1.49 Å and 1 Si at 1.74 Å (P–O–Si 159°).", "Formation energy: −2.500 eV per atom, from Si (space group Fd-3m), black P (space group Cmce; measured enthalpies start from red P or else from white P, which lies higher) and O₂ molecules.", "Magnetism: no moments.", "r²SCAN had relaxed the crystal to 11.24 Å³ per atom.", "Band gap (HSEsol): 8.07 eV, direct, at Γ. On this structure r²SCAN's gap is 6.87 eV, and direct."]}, "run_times": {"this_calculation": ["The learned potential PET-MAD, first guess at the structure, which DFT may not use (40 atoms): 16 s on 4 vCPUs (AMD EPYC).", "r²SCAN single point, 2 runs (40 atoms): 7 s (2×2×2 k-mesh) and 14 s (3×3×3 k-mesh, spin-polarised) on 4 vCPUs (AMD EPYC).", "r²SCAN single point, 2 runs (40 atoms, 5×5×5 k-mesh): 5 s each on 16 vCPUs (AMD EPYC).", "r²SCAN relaxation (40 atoms, 3×3×3 k-mesh, 6 steps): 11 s on 16 vCPUs (AMD EPYC).", "HSEsol relaxation (40 atoms, 2×2×2 k-mesh, 7 steps): 2.2 min on 16 vCPUs (AMD EPYC).", "r²SCAN single point with band energies (40 atoms, 3×3×3 k-mesh, bands at 15 k-points): 5 s on 16 vCPUs (AMD EPYC).", "r²SCAN single point with band energies (40 atoms, 3×3×3 k-mesh, bands at 2 k-points): 7 s on 4 vCPUs (AMD EPYC).", "HSEsol single point (40 atoms, 3×3×3 k-mesh): 24 s on 16 vCPUs (AMD EPYC).", "Together these used 51 vCPU-minutes."]}}